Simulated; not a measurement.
{"formula": "Ca4SnS5", "space_group": "I4", "property": "electric field gradients and quadrupole couplings", "method": {"name": "r²SCAN", "program": "dft", "known_error": "In our tests on 74 crystals, 83 quadrupole couplings of various elements lay typically 10% from the measured ones, and within 25% four times in five, though small ones can be far off."}, "notes": ["The gradients are for atoms at rest. Vzz is the tensor's principal value of largest size. A coupling is the size of eQVzz/h, for the isotope's tabulated quadrupole moment Q (Stone, IAEA, INDC(NDS)-0833, 2021). A site's number counts its element's sites in the structure's order.", "Spin–orbit coupling is left out, which can move the gradients at and beside Sn. In our tests it moved some heavy elements' by next to nothing, and Bi's in Bi₂Se₃ by over half.", "The remaining notes are on the crystal's structure and ground state.", "The gap in r²SCAN is typically 20 to 30% too narrow, by our tests."], "caution": "Some of these results are doubtful; see the notes after them.", "structure": {"cell": {"a": 9.07, "c": 5.732}, "sites": [["Ca", "8c", 0.1027, 0.3002, 0], ["Sn", "2a", 0, 0, 0.4941], ["S", "2a", 0, 0, 0.0238], ["S", "8c", 0.1028, 0.3054, 0.4988]], "relaxed_in": "r²SCAN", "starting_structure": "a calculated one from the Alexandria database"}, "values": {"sites": {"Ca": {"Vzz_1e21_V_per_m2": -0.45, "asymmetry": 0.9, "isotope": "43Ca", "quadrupole_coupling_size_MHz": 0.44, "highest_NQR_line_MHz": 0.086}, "Sn": {"Vzz_1e21_V_per_m2": -9.76, "asymmetry": 0.0}, "S1": {"Vzz_1e21_V_per_m2": 6.69, "asymmetry": 0.0, "Vzz_axis": "along c (towards a neighbouring Sn)", "isotope": "33S", "quadrupole_coupling_size_MHz": 11.2, "highest_NQR_line_MHz": 5.62}, "S2": {"Vzz_1e21_V_per_m2": 2.82, "asymmetry": 0.02, "Vzz_axis": "at right angles to c (along its bonds to Ca and Sn)", "isotope": "33S", "quadrupole_coupling_size_MHz": 4.73, "highest_NQR_line_MHz": 2.37}}}, "ground_state": {"method": "r²SCAN", "program": "dft", "energy_above_hull_meV_per_atom": 32, "magnetic_order": "none"}, "notes_on_the_results": {"notes": ["By Löwdin's projections, S1's p orbital along the axis of Vzz holds 1.47 electrons, and the two across it 1.69 each on average; S2's p orbital along the axis of Vzz holds 1.58 electrons, and the two across it 1.68 each on average. These counts move charge from anions to cations, so they compare only between sites with like neighbours, and to about 0.03 electron. In our tests such counts followed large changes of a gradient, but not always those of about 10%.", "Where the asymmetry is near 1, Vzz's sign and axis say little."]}, "run_times": {"this_property": ["r²SCAN single point with electric field gradients (10 atoms, 160 k-points): 12 s on 4 vCPUs (AMD EPYC).", "r²SCAN single point (10 atoms, 160 k-points): 14 s on 4 vCPUs (AMD EPYC).", "Together these used 1.7 vCPU-minutes."]}}